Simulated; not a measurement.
{"formula": "Sr2MgSn8", "space_group": "P4/mmm", "property": "orbital make-up of the electronic states", "method": {"name": "r²SCAN, with Löwdin's projections of the states", "program": "our DFT code", "known_error": "In our tests on 61 crystals, our DFT code and VASP agreed within 0.05 eV on a centre and 1 point on a share nine times in ten, but another choice of orbitals often changes a share by 10 to 60% of itself, and typically moves a centre by 0.1 eV, or by 0.3 for an early metal's d and 0.7 for a metal's p."}, "notes": ["Our DFT code projects the states on free atoms' orbitals, made orthogonal by Löwdin's method, and our own script averages over energy, so counts and shares are approximate.", "A shell's centre is the mean energy of the middle 80% of its filled states, over all its element's atoms, and its marks are the means around their 10% and 90% points. Its count includes its share of the bonds, so a formally empty shell has one too.", "Energies are from the Fermi level, and states are counted down to −17 eV. A shell may have gaps between its marks, so its centre is a mean and needn't be a level. Weight in a distant band can pull a mark far out, and the centre too.", "Densities of states are of both spins, and are converged to about 5%, except beside narrow peaks and in dips. Those at the Fermi level are averaged over about 0.1 eV, so beside a steep edge they take in its tail.", "The rest of the states lies in shells that aren't named, such as most elements' outer s, or in no orbital, as between the atoms. Most metals' empty p shells aren't projected on, so their neighbours' counts and shares take in part of that weight.", "The empty d shell of Sr is projected on for the shares, and not for the counts.", "The d shell of Sr is wide enough to take in part of the neighbours' states, so its weight at the Fermi level can be too high.", "These states are calculated without spin–orbit coupling, which would split Sn 5p.", "The remaining notes are on the crystal's structure and ground state.", "r²SCAN puts grey tin, the reference for Sn, about 0.1 eV per atom too far below white tin, the metal (against the real difference in Mehl et al., arXiv:2010.07168). So a metal's formation energy can be about 0.1 eV too high for each Sn atom, as our fit to measured intermetallics also finds, with a wide scatter. That changes its energy above the hull only where elemental Sn is a competing phase."], "values": {"filled_shells": {"Sn 5s": {"electrons_per_atom": 1.7, "centre_eV": -6.91, "lower_mark_eV": -9.3, "upper_mark_eV": -2.5}, "Sn 5p": {"electrons_per_atom": 2.7, "centre_eV": -2.57, "lower_mark_eV": -6.9, "upper_mark_eV": -0.6}}, "states_at_the_fermi_level_per_eV_per_atom": 0.55, "mean_states_per_eV_per_atom_in_ranges_from_the_fermi_level": {"−1.5 to 0 eV": 0.47, "−0.3 to 0 eV": 0.47, "0 to 0.3 eV": 0.48, "0 to 1.5 eV": 0.48}, "shares_at_the_fermi_level_percent": {"Sn 5p": 73, "Sn 5s": 11, "Sr 4d": 11, "the rest": 5}, "states_at_the_fermi_level_per_eV_per_atom_of_its_element": {"Sr 4d": 0.32, "Sn 5s": 0.087, "Sn 5p": 0.56}}, "structure": {"cell": {"a": 4.915, "c": 12.883}, "sites": [["Sr", "2g", 0, 0, 0.3105], ["Mg", "1a", 0, 0, 0], ["Sn", "2e", 0, 0.5, 0.5], ["Sn", "2h", 0.5, 0.5, 0.3224], ["Sn", "4i", 0, 0.5, 0.1271]], "relaxed_in": "r²SCAN", "starting_structure": "a calculated one from the Alexandria database"}, "ground_state": {"method": "r²SCAN", "program": "our DFT code", "energy_above_hull_meV_per_atom": 127, "magnetic_order": "none"}, "notes_on_the_results": {"notes": ["Within 1.5 eV of the Fermi level the density of states, per eV and atom and averaged over about 0.1 eV, is highest (0.57) at −1.30 eV. Within 1.5 eV of the Fermi level it is lowest (0.37) at −0.40 eV."]}, "run_times": {"this_property": ["Our DFT code, r²SCAN single point with density of states, 2 runs (11 atoms, 147 k-points, 980-point k-mesh for the density of states): 15 to 19 s each on 16 vCPUs (AMD EPYC).", "Of these, the runs added for the analysis of the shells (methods run: r²SCAN) used 4.0 vCPU-minutes.", "Of these, the runs added for the analysis of the Fermi level (methods run: r²SCAN) used 5.1 vCPU-minutes.", "A calculation may also rest on runs that weren't added for it."]}}